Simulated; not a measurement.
{"formula": "GeI2", "space_group": "P-3m1", "property": "band gap", "method": {"name": "HSE06, without phonons or spin–orbit coupling, but for the values that name the coupling", "program": "dft", "known_error": "In our tests on 31 oxides and halides of Zn, Cd, Ga, In, Ge, Sn or Sb, HSE06's gap was nearly always narrower than the measured one, by 0.55 eV on average."}, "notes": ["HSE06's band edges were sought on its k-mesh, at points where the ground state's bands lie at or near their edges, and where its own levels pointed to a narrower gap. So a place that symmetry doesn't fix is usually taken from those bands, and is only rough.", "The change that spin–orbit coupling makes to the gap is from HSE06 made self-consistent with it.", "Coordinates of k are in the reciprocal axes of the conventional cell."], "values": {"band_gap_eV": 2.58, "gap_type": "indirect", "valence_top_at": "near k = (0.1, 0, 0.42)", "conduction_bottom_at": "A", "least_direct_gap_eV": 2.62, "least_direct_gap_at": "A", "band_gap_with_spin_orbit_eV": 2.43, "gap_type_with_spin_orbit": "direct, or nearly so", "least_direct_gap_with_spin_orbit_eV": 2.43}, "measured": ["Measured: band gap 2.59 eV (optical measurement)."], "structure": {"cell": {"a": 4.223, "c": 6.895}, "sites": [["Ge", "1a", 0, 0, 0], ["I", "2d", "1/3", "2/3", 0.2534]], "relaxed_in": "r²SCAN+rVV10", "starting_structure": "a calculated one from the Materials Cloud three-dimensional crystals database, as copied in the data set Massive Atomic Diversity"}, "ground_state": {"method": "r²SCAN+rVV10", "program": "dft", "energy_above_hull_meV_per_atom": 0, "band_gap_eV": 2.19, "band_gap_with_spin_orbit_eV": 2.05, "magnetic_order": "none"}, "notes_on_the_results": {"notes": ["At their nearest, the two edges' k-points lie 0.19 Å⁻¹ apart."]}, "run_times": {"this_property": ["HSE06 single point with band energies, 2 runs (3 atoms, bands at 3 k-points): 7 s (36 k-points) and 14 s (144 k-points) on 16 vCPUs (AMD EPYC).", "HSE06+SOC single point with band energies (3 atoms, 36 k-points, bands at 3 k-points): 22 s on 16 vCPUs (AMD EPYC).", "Together these used 11 vCPU-minutes."]}}